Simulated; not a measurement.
{"formula": "MnAl", "space_group": "P4/mmm", "property": "magnetocrystalline anisotropy and orbital moments", "method": {"name": "r²SCAN with spin–orbit coupling, in the projected form, by second variation, summed by tetrahedra", "program": "dft", "known_error": "On 20 ferromagnetic metals in our tests, given their measured structures and orders, it had the measured easy direction for 16 and the anisotropy constant within a factor of two for 10, but another order can reverse its sign. r²SCAN has no unique form for spins that can tilt. On 60 random magnets with small cells, in the DFT code but with smearing, older PAW data and coarser k-meshes, the spin–orbit part in its multicollinear form, which we trust less, differed from the projected form's by a median of 21%, and had the other sign for 6. In the projected form, second variation came within 10% of self-consistent runs for 56 of the 58 of those that had both."}, "notes": ["The anisotropy is for 0 K, and includes the dipolar energy. We haven't tested the orbital moments against measurements.", "The remaining notes are on the crystal's structure and ground state.", "r²SCAN can give a metal moments that are too large, or that the real one lacks, and can choose the wrong order.", "r²SCAN's large moments on Mn made several metals' volumes over 5% too large in our tests."], "values": {"anisotropy_constant_MJ_per_m3": -0.18, "anisotropy_energy_meV_per_magnetic_atom": -0.032, "easy_plane_at_right_angles_to": "c", "direction_is_clear_of_the_k_point_error": true, "orbital_moments_μB": {"spins along c": {"Mn": 0.016}, "spins along a": {"Mn": 0.012}}}, "measured": ["The measured magnetocrystalline anisotropy constant is 1.7 MJ/m³ (quoted by Kurichenko et al., arXiv:2007.02177, 2020).", "Measured on MnAl (L1_0): magnetic anisotropy constant 1.7 MJ/m³ (298 K, uniaxial constant Ku).", "Measured on MnAl (L1_0, P4/mmm): magnetic anisotropy constant 1.7 MJ/m³ (K1)."], "structure": {"cell": {"a": 2.786, "c": 3.578}, "sites": [["Mn", "1a", 0, 0, 0], ["Al", "1d", 0.5, 0.5, 0.5]], "relaxed_in": "r²SCAN", "starting_structure": "a calculated one from the Materials Project"}, "ground_state": {"method": "r²SCAN", "program": "dft", "energy_above_hull_meV_per_atom": 0, "magnetic_order": "antiferromagnetic"}, "notes_on_the_results": {"notes": ["In the calculated order, spins are parallel out to 2.79 Å, and opposed in all of the Mn–Mn pairs at 3.58 Å and in none at 3.94 Å. The real crystal's pattern can be another.", "Spin–orbit coupling is added to the collinear state by second variation. In r²SCAN the spin moments within atomic spheres are Mn ±3.17 μB.", "The spins lie in the plane at right angles to c. Along c they cost 0.0317 meV per magnetic atom more, so K = −0.183 MJ/m³, to within about 0.018 from the k-points and how they are summed.", "In meV per magnetic atom, the energy along a less that along c is made of +0.131 from spin–orbit coupling in second variation with smearing, +0.000 from removing the smearing and −0.163 from the dipolar fields between the atoms (without a sample's shape). Half the change in each element's spin–orbit energy is Mn +0.134, Al −0.003. That splits what two elements cause together equally between them, and would add up to the first part if second order were exact.", "Orbital moments are means over a site's atoms, projected on orthogonalised (Löwdin) atomic orbitals, in second variation, and positive where parallel to the atom's spin.", "The dipolar part is summed over the spin density of the run without spin–orbit coupling. It leaves out each atom's field on itself, taking an atom to be all the points that lie nearest to it. With touching spheres as the atoms, it would be −0.161 meV per magnetic atom, in place of −0.163.", "In its projected form, r²SCAN sees the spin density only along the direction that is being tested, so a tilt of the spins away from that direction has no exchange field.", "The finest k-mesh has 8,112 points. The directions' energies are summed on it by tetrahedra, which have no smearing but converge more slowly with the k-mesh. The density, the spin and orbital moments and the elements' shares have a Gaussian smearing of 0.1 eV. The PAW data and the cutoff, of 528 eV, are the defaults of the DFT code."]}, "run_times": {"this_property": ["r²SCAN single point (4 atoms, 1,014 k-points, spin-polarised): 7 s on 4 vCPUs (Intel Xeon).", "NumPy and SciPy, dipolar sum over the spin density: 1 s on 4 vCPUs (Intel Xeon).", "r²SCAN single point with force-theorem magnetic anisotropy, continued from the converged state (4 atoms, 1,014 k-points, 8,112-point k-mesh for the non-self-consistent bands, spin-polarised): 73 s on 4 vCPUs (Intel Xeon).", "Together these used 5.4 vCPU-minutes."]}}